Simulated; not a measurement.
{"series": "Guests making the same hops into vacancies of amorphous Ta₅₀C₂₅N₂₅, in which only the guest changes", "guest": "Hf", "host": "amorphous Ta₅₀C₂₅N₂₅", "what": "One Hf atom on a site of Ta, hopping into a vacancy of that site's element beside it. A real glass needn't diffuse by vacancies, which can close up, above all when it's warm.", "method": "Plane-wave PAW DFT in our DFT code, in neutral cells at the host's own lattice, with a Gaussian smearing of 0.1 eV and no vibrational terms. r²SCAN relaxed the atoms to about 0.025 eV/Å, and ran climbing-image elastic bands to 0.06, at the one k-point (¼, ¼, ¼) and without the program's default test that a top has only one unstable direction. Its energies are single points with a search for lower electronic states, on a shifted 2×2×2 mesh, with a smooth cutoff centred on 510 eV, and are extrapolated to no smearing. PBEsol and RPBE have the same structures, scaled to the host's volume in that functional, with no relaxation or search of their own, so a very low barrier can come out negative. They start from r²SCAN's state, or for a foreign guest from V to Ni afresh, with a moment on it.", "search": "The learned potential PET-MAD-S 1.6 tried 24 random vacancies, each with up to three of its nearest like atoms. 22 stayed open at both ends of a hop with a barrier, and each took its easiest such hop. r²SCAN ran 12 of them for the host's own atom, and these are among those that it confirmed. So they aren't a fair sample of all its sites, and probably favour that atom over a guest. A guest starts from that atom's band. The potential also relaxed three bowed paths for it, and r²SCAN ran the lowest that went another way, if that was about as low. Other neighbours' hops, and the vacancy's way back round the guest, weren't tried.", "definitions": "The substitution energy is that of exchanging a host atom for the guest, with both elements as reservoirs. It and the binding count from any lower state to which the host relaxed once its atom was put back (host_settled_by_eV). A vacancy's formation energy is against its own element too. The binding is positive where the guest makes the vacancy cheaper to form. The barrier is the path's top over its start. The activation over the host's own atom is the guest's barrier, less that atom's on the same hop and less the binding. An element's reference is its crystal, relaxed in each functional: hexagonal close-packed Hf; body-centred cubic Ta. A rate is (kT/h) exp(−barrier/kT), with that prefactor assumed, for a guest that is already at the start. It ignores the hop back, and so is no rate of diffusion. Neighbours lie within 0.45 Å of the sum of the two covalent radii. Charges and volumes are Bader's, and are null where the program warned of unstable basins at or beside the guest, and for Be, whose charges proved erratic. Moments are Hirshfeld's, and in a host that is otherwise no magnet a small one on the cell alone may be an artefact. atoms_near lists those within 3.6 Å of the guest, by their x, y and z from it in Å. band is at the one k-point, and gives each image's distance of the guest from its start in Å, and its energy in eV. Of the other bands, an unfinished one was usually stopped as too high, so its top is no saddle, and one to no well ends under 0.05 eV below its top. band's_warnings are the program's own codes. estimated_change_at_a_relaxed_volume_eV comes from the pressures and the bulk modulus, and isn't included in any value.", "lab_check": "This sort of host hasn't been checked. In metallic glasses, changes between guests in the main method's mean activation over the host's own atom missed those in measured activation energies of diffusion by 105% of their size.", "known_errors": "Sites differ, and one guest's barriers in one host scatter by a median 60% of their mean. A missed path leaves a barrier too high. Twice as many bowed paths from another seed moved 48 barriers by a mean of 0.000 eV (0.0% of their mean size). Going from the one k-point to the mesh moved 1309 barriers of voids and vacancies by a mean of 0.05 eV (5% of their mean size), and a 3×3×3 mesh then moved 16 voids' barriers by a mean of 0.02 eV (1% of their mean size). VASP's r²SCAN, on the same structures, differed from 23 barriers by a mean of 0.005 eV (0.5% of their mean size). The test of a top's order left 13 voids' barriers unchanged, 12 of them in metallic glasses. Three more, in trial cells of nitrides, gave no comparison, as the repeat found a lower start. No larger cell was tried.", "the_host": {"cells": "3 periodic cells with no surface, chosen from four or five for a low energy and no strong Bragg peak, though so small a cell can be partly ordered or demixed. Learned potentials quenched them from the melt (NEP89, under 1 GPa, at about 800 K/ps; PET-MAD-S 1.6 at about 400 K/ps), with springs to keep hot anions from pairing. The learned PET-MAD-S 1.6 annealed each briefly and kept whichever of 370 or more local disturbances, swaps of unlike atoms among them, lowered it, and r²SCAN relaxed it to about zero stress. Such a glass can still settle further, and a deposited film can be more porous, less pure or crystalline.", "atoms_in_a_cell": {"C": 28, "N": 28, "Ta": 56}, "in_r²SCAN_without_spin": {"density_g_cm3": 13.26, "one_cell's_rough_bulk_modulus_GPa": 240, "states_at_the_Fermi_level_per_eV_and_atom": 0.29, "mean_Bader_charges_e": {"C": -1.75, "N": -1.7, "Ta": 1.73}}}, "over_the_hops": {"on_Ta_sites": {"substitution_energy_eV": {"count": 4, "mean": {"r²SCAN": -0.6, "PBEsol": -0.51, "RPBE": -0.5}, "r²SCAN's_range": [-1.05, 0.05], "r²SCAN's_standard_error": 0.27, "methods'_agreement_beyond_0.05_eV": {"on_each_member's_sign": {"agree": 4, "disagree": 0}, "on_each_pair's_order": {"agree": 5, "disagree": 0, "too_close_to_tell": 1}}}, "binding_to_the_vacancy_eV": {"count": 4, "mean": {"r²SCAN": 0.22, "PBEsol": 0.23, "RPBE": 0.21}, "r²SCAN's_range": [0.0, 0.52], "r²SCAN's_standard_error": 0.11, "methods'_agreement_beyond_0.05_eV": {"on_each_member's_sign": {"agree": 3, "disagree": 0, "too_close_to_tell": 1}, "on_each_pair's_order": {"agree": 5, "disagree": 0, "too_close_to_tell": 1}}}, "barrier_eV": {"count": 4, "mean": {"r²SCAN": 0.73, "PBEsol": 0.73, "RPBE": 0.68}, "r²SCAN's_range": [0.06, 1.55], "r²SCAN's_standard_error": 0.31, "methods'_agreement_beyond_0.05_eV": {"on_each_member's_sign": {"agree": 3, "disagree": 0, "too_close_to_tell": 1}, "on_each_pair's_order": {"agree": 5, "disagree": 0, "too_close_to_tell": 1}}}, "activation_over_the_host's_own_atom_eV": {"count": 4, "mean": {"r²SCAN": -0.83, "PBEsol": -0.82, "RPBE": -0.78}, "r²SCAN's_range": [-1.11, -0.21], "r²SCAN's_standard_error": 0.21, "methods'_agreement_beyond_0.05_eV": {"on_each_member's_sign": {"agree": 4, "disagree": 0}, "on_each_pair's_order": {"agree": 4, "disagree": 1, "too_close_to_tell": 1}}}}}, "hops": [{"hop": 1, "cell": 1, "between_sites_of": "Ta", "barrier_eV": {"r²SCAN": 0.65, "PBEsol": 0.69, "RPBE": 0.68}, "end_over_start_eV": {"r²SCAN": -2.1, "PBEsol": -1.99, "RPBE": -1.79}, "substitution_energy_eV": {"r²SCAN": 0.05, "PBEsol": 0.06, "RPBE": 0.1}, "binding_to_the_vacancy_eV": {"r²SCAN": 0.22, "PBEsol": 0.21, "RPBE": 0.19}, "activation_over_the_host's_own_atom_eV": {"r²SCAN": -1.11, "PBEsol": -1.1, "RPBE": -1.05}, "barrier_of_the_host's_own_atom_eV": {"r²SCAN": 1.54, "PBEsol": 1.58, "RPBE": 1.54}, "vacancy's_formation_energy_with_no_guest_eV": {"r²SCAN": 2.7, "PBEsol": 3.16, "RPBE": 2.43}, "log10_of_the_hop's_rate_per_s": {"100 °C": {"r²SCAN": 4.1, "PBEsol": 3.6, "RPBE": 3.7, "spread": 0.5}, "400 °C": {"r²SCAN": 8.3, "PBEsol": 8.0, "RPBE": 8.1, "spread": 0.3}}, "in_r²SCAN": {"with_no_vacancy": {"distance_from_the_site_Å": 0.0, "neighbours": {"C": {"count": 3, "shortest_Å": 2.12, "mean_Å": 2.19}, "Ta": {"count": 11, "shortest_Å": 2.85, "mean_Å": 3.1}}, "charge_e": 1.38, "volume_Å³": 13.5, "moment_μB": 0.0}, "at_the_start": {"neighbours": {"C": {"count": 3, "shortest_Å": 2.12, "mean_Å": 2.22}, "Ta": {"count": 10, "shortest_Å": 2.89, "mean_Å": 3.16}}, "charge_e": 1.49, "volume_Å³": 14.7, "moment_μB": 0.0, "atoms_near": "C 0.17 -1.16 -1.77; C 0.71 2.00 0.56; C -2.06 -1.00 0.46; Ta 0.67 -2.76 -0.55; Ta -2.72 0.86 -0.66; Ta -1.83 0.13 2.37; Ta 1.47 0.93 2.45; Ta -0.23 0.58 -2.96; Ta -0.24 2.93 -1.20; Ta -1.99 -2.03 -1.57; Ta 1.51 -2.03 2.18; Ta -0.93 2.81 1.62; C 1.15 1.99 -2.68; N -1.93 2.10 -2.17; Ta -1.55 -2.75 1.71"}, "at_the_top": {"neighbours": {"C": {"count": 3, "shortest_Å": 2.14, "mean_Å": 2.38}, "Ta": {"count": 11, "shortest_Å": 2.9, "mean_Å": 3.37}}, "charge_e": 1.54, "volume_Å³": 16.2, "moment_μB": 0.0, "atoms_near": "C -0.59 -1.37 -1.53; C 0.00 1.95 0.89; C 0.48 1.70 -2.26; Ta -0.95 0.38 -2.71; Ta -0.04 -2.93 -0.28; Ta 0.80 0.74 2.77; C -2.73 -1.26 0.72; Ta -0.94 2.80 -0.95; N 2.78 -0.47 -1.54; Ta -3.29 0.60 -0.39; Ta 0.83 -2.20 2.44; Ta -2.42 -0.12 2.54"}, "moving_most_across_the_top": "the guest", "at_the_end": {"neighbours": {"C": {"count": 3, "shortest_Å": 2.21, "mean_Å": 2.35}, "N": {"count": 2, "shortest_Å": 2.13, "mean_Å": 2.21}, "Ta": {"count": 10, "shortest_Å": 3.07, "mean_Å": 3.41}}, "charge_e": 2.05, "volume_Å³": 13.6, "moment_μB": 0.0}, "jump_Å": 2.31, "neighbours_left_behind": 7, "other_atoms_that_moved_over_1_Å": [], "band": [[0.0, 0.0], [0.3, 0.24], [0.8, 0.61], [1.2, 0.11], [1.6, -1.23], [1.9, -1.87], [2.1, -2.09], [2.3, -2.14]], "moved_with_spin": false, "rise_in_the_cell's_pressure_from_start_to_top_GPa": -0.28, "estimated_change_at_a_relaxed_volume_eV": {"barrier": 0.0}}}, {"hop": 2, "cell": 2, "between_sites_of": "Ta", "barrier_eV": {"r²SCAN": 0.68, "PBEsol": 0.65, "RPBE": 0.59}, "end_over_start_eV": {"r²SCAN": -0.5, "PBEsol": -0.54, "RPBE": -0.49}, "substitution_energy_eV": {"r²SCAN": -1.05, "PBEsol": -0.91, "RPBE": -0.91}, "binding_to_the_vacancy_eV": {"r²SCAN": 0.52, "PBEsol": 0.54, "RPBE": 0.52}, "activation_over_the_host's_own_atom_eV": {"r²SCAN": -0.94, "PBEsol": -1.01, "RPBE": -0.83}, "barrier_of_the_host's_own_atom_eV": {"r²SCAN": 1.11, "PBEsol": 1.12, "RPBE": 0.91}, "vacancy's_formation_energy_with_no_guest_eV": {"r²SCAN": 2.4, "PBEsol": 2.93, "RPBE": 2.15}, "log10_of_the_hop's_rate_per_s": {"100 °C": {"r²SCAN": 3.7, "PBEsol": 4.1, "RPBE": 4.9, "spread": 1.2}, "400 °C": {"r²SCAN": 8.1, "PBEsol": 8.3, "RPBE": 8.7, "spread": 0.6}}, "in_r²SCAN": {"with_no_vacancy": {"distance_from_the_site_Å": 0.1, "neighbours": {"C": {"count": 4, "shortest_Å": 2.3, "mean_Å": 2.42}, "N": {"count": 2, "shortest_Å": 2.17, "mean_Å": 2.18}, "Ta": {"count": 11, "shortest_Å": 2.84, "mean_Å": 3.24}}, "charge_e": 1.94, "volume_Å³": 11.5, "moment_μB": 0.0}, "at_the_start": {"neighbours": {"C": {"count": 4, "shortest_Å": 2.26, "mean_Å": 2.37}, "N": {"count": 2, "shortest_Å": 2.26, "mean_Å": 2.35}, "Ta": {"count": 10, "shortest_Å": 2.91, "mean_Å": 3.31}}, "charge_e": 2.09, "volume_Å³": 12.7, "moment_μB": 0.0, "atoms_near": "N -1.88 -0.45 -1.16; C 0.52 1.68 1.43; C 0.11 1.63 -1.71; C 1.02 -1.14 -1.88; C 0.32 -2.36 0.48; N -1.84 -0.57 1.49; Ta -0.81 -2.47 -1.32; Ta -1.78 1.47 2.03; Ta -0.30 -0.05 -3.18; Ta -0.05 3.22 -0.10; Ta 1.51 0.51 2.89; Ta -2.70 1.55 -1.27; Ta 1.80 -2.13 1.92; Ta -1.15 -2.54 2.11; Ta 2.21 -2.59 -0.96; C 1.04 2.73 -2.01; Ta -3.20 -1.58 0.21"}, "at_the_top": {"neighbours": {"C": {"count": 4, "shortest_Å": 2.28, "mean_Å": 2.33}, "Ta": {"count": 9, "shortest_Å": 3.06, "mean_Å": 3.37}}, "charge_e": 2.09, "volume_Å³": 13.9, "moment_μB": 0.0, "atoms_near": "C -0.18 1.67 1.53; C 0.29 -1.28 -1.87; C -0.55 1.62 -1.62; C -0.44 -2.30 0.61; N -2.71 -0.48 -0.99; C 2.56 -1.52 0.56; Ta -1.57 -2.36 -1.15; Ta 0.76 0.49 3.03; Ta 1.03 -2.17 2.05; Ta 1.47 -2.71 -0.88; Ta -1.03 -0.05 -3.07; N -2.71 -0.62 1.68; Ta -0.78 3.18 0.03; C 0.33 2.77 -1.88; C 2.86 0.55 -1.99; Ta -2.51 1.36 2.11"}, "moving_most_across_the_top": "the guest", "at_the_end": {"neighbours": {"C": {"count": 6, "shortest_Å": 2.23, "mean_Å": 2.47}, "Ta": {"count": 12, "mean_Å": 3.49}}, "charge_e": 2.04, "volume_Å³": 13.9, "moment_μB": 0.0}, "jump_Å": 2.01, "neighbours_left_behind": 7, "other_atoms_that_moved_over_1_Å": [], "band": [[0.0, 0.0], [0.3, 0.21], [0.8, 0.64], [1.2, 0.29], [1.7, -0.32], [2.0, -0.71], [2.0, -0.77]], "moved_with_spin": false, "rise_in_the_cell's_pressure_from_start_to_top_GPa": -0.15, "estimated_change_at_a_relaxed_volume_eV": {"barrier": 0.0}}}, {"hop": 3, "cell": 2, "between_sites_of": "Ta", "barrier_eV": {"r²SCAN": 0.06, "PBEsol": 0.0, "RPBE": 0.07}, "end_over_start_eV": {"r²SCAN": -0.74, "PBEsol": -0.89, "RPBE": -0.7}, "substitution_energy_eV": {"r²SCAN": -0.37, "PBEsol": -0.28, "RPBE": -0.27}, "binding_to_the_vacancy_eV": {"r²SCAN": 0.13, "PBEsol": 0.1, "RPBE": 0.14}, "activation_over_the_host's_own_atom_eV": {"r²SCAN": -1.06, "PBEsol": -0.92, "RPBE": -1.02}, "barrier_of_the_host's_own_atom_eV": {"r²SCAN": 0.99, "PBEsol": 0.83, "RPBE": 0.94}, "vacancy's_formation_energy_with_no_guest_eV": {"r²SCAN": 2.45, "PBEsol": 3.0, "RPBE": 2.22}, "log10_of_the_hop's_rate_per_s": {"100 °C": {"r²SCAN": 12.1, "PBEsol": 12.8, "RPBE": 11.9, "spread": 0.9}, "400 °C": {"r²SCAN": 12.7, "PBEsol": 13.1, "RPBE": 12.6, "spread": 0.5}}, "in_r²SCAN": {"with_no_vacancy": {"distance_from_the_site_Å": 0.1, "neighbours": {"C": {"count": 4, "shortest_Å": 2.12, "mean_Å": 2.4}, "N": {"count": 1, "shortest_Å": 2.13, "mean_Å": 2.13}, "Ta": {"count": 11, "shortest_Å": 2.86, "mean_Å": 3.14}}, "charge_e": 1.63, "volume_Å³": 12.7, "moment_μB": 0.0}, "at_the_start": {"neighbours": {"C": {"count": 3, "shortest_Å": 2.15, "mean_Å": 2.22}, "N": {"count": 1, "shortest_Å": 2.09, "mean_Å": 2.09}, "Ta": {"count": 10, "shortest_Å": 2.96, "mean_Å": 3.22}}, "charge_e": 1.83, "volume_Å³": 13.3, "moment_μB": 0.0, "atoms_near": "N 1.22 0.51 1.62; C -1.46 -0.37 -1.53; C -1.52 0.33 1.54; C 1.61 0.53 -1.58; Ta -2.89 -0.64 0.08; Ta 2.57 1.53 0.13; Ta 0.47 -0.73 -2.99; Ta 2.68 -1.36 -0.84; Ta -0.22 -0.64 3.06; C 1.05 -2.51 -1.65; Ta 2.36 -1.14 1.94; Ta -1.16 -2.67 -1.62; Ta 0.69 -3.30 0.39; Ta 0.75 2.42 -2.35; Ta -2.03 2.01 -1.98; N 0.87 -2.47 2.42; C -2.93 0.49 2.02"}, "at_the_top": {"neighbours": {"C": {"count": 3, "shortest_Å": 2.16, "mean_Å": 2.22}, "N": {"count": 1, "shortest_Å": 2.09, "mean_Å": 2.09}, "Ta": {"count": 10, "shortest_Å": 2.91, "mean_Å": 3.32}}, "charge_e": 1.95, "volume_Å³": 13.1, "moment_μB": 0.0, "atoms_near": "N 1.32 -0.06 1.61; C -1.46 -0.15 1.59; C -1.30 -0.92 -1.47; C 1.72 0.04 -1.56; Ta 2.73 0.99 0.14; Ta -2.76 -1.17 0.12; Ta -1.93 1.48 -1.98; C -1.09 2.89 -0.59; Ta 0.84 1.95 -2.36; Ta 0.57 -1.23 -2.92; Ta -0.12 -1.17 3.02; Ta 2.73 -1.88 -0.84; C -2.85 0.00 2.06; Ta 2.47 -1.68 1.94; C 1.94 2.50 1.69"}, "moving_most_across_the_top": "the guest", "at_the_end": {"neighbours": {"C": {"count": 3, "shortest_Å": 2.24, "mean_Å": 2.28}, "N": {"count": 2, "shortest_Å": 2.2, "mean_Å": 2.28}, "Ta": {"count": 11, "shortest_Å": 2.88, "mean_Å": 3.28}}, "charge_e": 1.93, "volume_Å³": 12.5, "moment_μB": 0.0}, "jump_Å": 2.26, "neighbours_left_behind": 7, "other_atoms_that_moved_over_1_Å": [], "band": [[0.0, 0.0], [0.6, 0.11], [0.8, 0.01], [1.2, -0.1], [1.6, 0.1], [2.0, -0.41], [2.3, -0.64]], "moved_with_spin": false, "rise_in_the_cell's_pressure_from_start_to_top_GPa": -0.23, "estimated_change_at_a_relaxed_volume_eV": {"barrier": -0.01}}}, {"hop": 4, "cell": 3, "between_sites_of": "Ta", "barrier_eV": {"r²SCAN": 1.55, "PBEsol": 1.59, "RPBE": 1.38}, "end_over_start_eV": {"r²SCAN": -0.66, "PBEsol": -0.64, "RPBE": -0.68}, "substitution_energy_eV": {"r²SCAN": -1.05, "PBEsol": -0.89, "RPBE": -0.91}, "binding_to_the_vacancy_eV": {"r²SCAN": 0.0, "PBEsol": 0.05, "RPBE": 0.0}, "activation_over_the_host's_own_atom_eV": {"r²SCAN": -0.21, "PBEsol": -0.25, "RPBE": -0.23}, "barrier_of_the_host's_own_atom_eV": {"r²SCAN": 1.76, "PBEsol": 1.78, "RPBE": 1.61}, "vacancy's_formation_energy_with_no_guest_eV": {"PBEsol": 3.62, "RPBE": 2.88}, "log10_of_the_hop's_rate_per_s": {"100 °C": {"r²SCAN": -8.0, "PBEsol": -8.5, "RPBE": -5.7, "spread": 2.8}, "400 °C": {"r²SCAN": 1.6, "PBEsol": 1.3, "RPBE": 2.8, "spread": 1.5}}, "in_r²SCAN": {"with_no_vacancy": {"distance_from_the_site_Å": 0.0, "neighbours": {"C": {"count": 1, "shortest_Å": 2.37, "mean_Å": 2.37}, "N": {"count": 5, "shortest_Å": 2.14, "mean_Å": 2.2}, "Ta": {"count": 9, "shortest_Å": 2.91, "mean_Å": 3.25}}, "charge_e": 2.13, "volume_Å³": 11.1, "moment_μB": 0.0}, "at_the_start": {"neighbours": {"C": {"count": 1, "shortest_Å": 2.32, "mean_Å": 2.32}, "N": {"count": 4, "shortest_Å": 2.04, "mean_Å": 2.15}, "Ta": {"count": 9, "shortest_Å": 2.93, "mean_Å": 3.39}}, "charge_e": 2.25, "volume_Å³": 11.6, "moment_μB": 0.0, "atoms_near": "N -1.13 -1.64 0.48; N 1.62 -0.43 1.17; N -0.40 1.63 -1.42; N 1.14 -1.35 -1.49; C -1.23 1.30 1.48; Ta -0.48 2.87 0.39; N -1.98 -1.03 -1.94; Ta -0.56 -2.73 -1.29; Ta 3.06 -0.27 -0.33; Ta -3.09 -1.29 0.05; Ta 1.61 2.32 -1.93; Ta -1.02 0.58 -3.25; Ta 1.70 -2.38 1.96"}, "at_the_top": {"neighbours": {"C": {"count": 1, "shortest_Å": 2.07, "mean_Å": 2.07}, "N": {"count": 2, "shortest_Å": 2.0, "mean_Å": 2.03}, "Ta": {"count": 9, "shortest_Å": 2.87, "mean_Å": 3.41}}, "charge_e": 2.08, "volume_Å³": 13.7, "moment_μB": 0.0, "atoms_near": "N 1.87 -0.70 0.12; N -1.08 -1.64 -0.60; C -1.61 1.21 0.47; Ta -0.57 2.70 -0.77; N -0.49 1.48 -2.49; C 1.41 -1.26 2.59; Ta 1.72 -2.61 0.94; Ta 2.86 0.21 1.60; N 1.28 -1.61 -2.60; Ta -3.03 -1.23 -1.00; Ta 3.04 -0.49 -1.52; Ta -1.36 -3.14 0.75; N -1.77 -1.93 2.36; Ta -1.52 2.30 2.25"}, "moving_most_across_the_top": "the guest", "at_the_end": {"neighbours": {"C": {"count": 2, "shortest_Å": 2.12, "mean_Å": 2.26}, "N": {"count": 3, "shortest_Å": 2.1, "mean_Å": 2.19}, "Ta": {"count": 10, "shortest_Å": 3.01, "mean_Å": 3.27}}, "charge_e": 2.04, "volume_Å³": 11.8, "moment_μB": 0.0}, "jump_Å": 2.24, "neighbours_left_behind": 6, "other_atoms_that_moved_over_1_Å": [], "band": [[0.0, 0.0], [0.2, 0.13], [0.6, 0.71], [1.1, 1.5], [1.7, 0.32], [2.2, -0.72], [2.2, -0.78]], "moved_with_spin": false, "rise_in_the_cell's_pressure_from_start_to_top_GPa": 0.51, "estimated_change_at_a_relaxed_volume_eV": {"barrier": -0.01}}}], "run_times": ["r²SCAN relaxations and elastic bands in our DFT code, for a hop into a vacancy, 4 runs (111 atoms): 32 to 45 s each on one H200.", "searches for lower electronic states, and single points in r²SCAN, PBEsol and RPBE, in our DFT code, 6 runs (111 to 112 atoms): 37 to 116 s each on one H200.", "a search for paths on the learned potential PET-MAD-S 1.6, 4 runs (111 atoms): 411 to 698 s each on 4 vCPUs (AMD EPYC).", "r²SCAN relaxations and elastic bands in our DFT code, for a hop into a vacancy, 4 runs (111 atoms): 28 to 39 s each on one H100.", "searches for lower electronic states, and single points in r²SCAN, PBEsol and RPBE, in our DFT code, 9 runs (111 to 112 atoms): 38 to 122 s each on one H100.", "r²SCAN relaxations in our DFT code, of a guest on the host's site, 4 runs (112 atoms): 218 to 770 s each on 8 vCPUs (AMD EPYC, Intel Xeon).", "r²SCAN relaxation of an element's crystal in our DFT code, 2 runs (1 to 2 atoms): 11 to 15 s each on 8 vCPUs (AMD EPYC).", "PBEsol relaxation of an element's crystal in our DFT code, 2 runs (1 to 2 atoms): 8 to 10 s each on 8 vCPUs (AMD EPYC).", "RPBE relaxation of an element's crystal in our DFT code, 2 runs (1 to 2 atoms): 9 to 11 s each on 8 vCPUs (AMD EPYC)."]}